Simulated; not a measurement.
{"material": "amorphous SiO₂/largely crystalline HfO₂ with an oxide layer of 75% Al and 25% Ag", "family": "dipole layers between amorphous silica and largely crystalline hafnia", "design": {"dopant": "Al", "codopant": "Ag", "share": 25}, "added_cations_1e14_per_cm2": {"Ag": 1.81, "Al": 5.44}, "method": "Learned potentials made this structure. NEP89 quenched the two films, and PET-MAD relaxed them, and then, with every mass set to 25 u, melted the middle of the stack at 5000 K, held it at 3200 K for 4.5 ps, cooled it to 1400 K in 9 ps and then to 100 K, and relaxed it. r²SCAN at 500 eV (PAW, Γ point, dipole correction) then relaxed it for up to 12 steps, towards 0.12 eV/Å. Atoms tagged 0 stayed where the potentials put them, and those tagged 2 moved as one body. The undoped stacks' and crystalline oxides' values were calculated beforehand in the DFT code, with the same PAW files. A threshold shift is the vacuum step of a blank, which is the same stack with a layer of HfO₂, less this stack's.", "check_against_measurements": "This method missed its check: for six elements, differences between mean shifts were 0.32 V off, where 0.25 was allowed and predicting no change gives 0.44. That supports a large change's direction, and not its size. The other quantities are unchecked. No measured shift was compared for Ag. Measured with Al alone, in other stacks: +40 mV for each 10¹⁴/cm² (Suarez-Segovia et al., IEEE Electron Device Letters), and +0.12 V for 0.56 nm of its oxide (Zheng et al., IEEE Transactions on Electron Devices, 2022).", "limits": "There is no silicon channel, gate metal or fixed charge, and the layer was put at the interface by hand. The potentials have no explicit long-range electrostatics. PET-MAD's energies favour large dipoles more than r²SCAN's do, so it probably exaggerates differences between layers. The slab's free faces can set its gap. The melt's height is fixed by an assumed volume for each oxide, which the added thickness mostly repeats.", "note": "This is one small glass. Its step scatters from glass to glass by 0.6 to 1.2 V, depending on the layer, so only the mean of many is a prediction. A state's shares are as the DFT code divides it among the atoms, and another division would give other shares.", "zero_of_the_shifts": "The blank only adds HfO₂ to HfO₂, which should shift nothing, yet its vacuum step lies 0.26 ± 0.05 V from that of the stack with no layer, for an unknown cause. So the zero of these shifts is unsure by about that much, and those from the blank were mostly more negative than the measured ones.", "threshold_shift_of_all_cells_V": {"mean": -0.353, "standard_error": 0.078, "cells": 125, "mean_from_the_stack_with_no_layer": -0.095}, "r2SCAN": {"vacuum_step_hafnia_less_silica_eV": -0.788, "slab_gap_eV": 3.501, "highest_filled_state_shares": {"O": 0.95, "Si": 0.01, "Hf": 0.03, "Al": 0.01, "Ag": 0.0}, "lowest_empty_state_shares": {"O": 0.46, "Si": 0.02, "Hf": 0.06, "Al": 0.05, "Ag": 0.4}, "threshold_shift_V": -0.908, "largest_force_left_eV_per_angstrom": 0.111, "dopants": {"Ag": {"effective_coordination_number": 2.47, "oxygen_bond_angstrom": 2.27, "share_of_its_oxygens_on_Si": 0.4, "share_of_its_oxygens_on_Hf": 0.2}, "Al": {"effective_coordination_number": 4.17, "oxygen_bond_angstrom": 1.778, "share_of_its_oxygens_on_Si": 0.24, "share_of_its_oxygens_on_Hf": 0.67}}, "Si_O_Si_bridges": 44, "oxygens_on_one_Si": 8, "O_O_bonds": 0}, "structure_from_the_learned_potentials": {"cell_angstrom": [10.5, 10.5, 29.0], "elements": "O O O O O Si Si O O O O O O O Si O O Si O O O Si Si Si Si O O Si O O O Si O Si O O O O O O O Si O O O Si O Si O O Si Si O O Si O Si O O Si Si O O O Si O Si O O Si O Si O O O O Hf Hf O Hf Hf O O O O O O O O Hf O O Hf Hf O Hf O Hf Hf O O O Hf O Hf Hf O Hf O Hf O O O O Hf O Hf Hf O Hf O Hf O Hf O O O O O O O O O O O O O O O Hf Hf Hf O O O Al O Al Ag Al Al O O Al O O O Al Ag O O O", "tags": "000100001100000111100001011101001111100100100110101111101101001110011110211212212211111222212122211111211222112122121222111211122212112221212112111111111111111111", "positions_angstrom": [[8.595, 2.858, 5.467], [7.49, 2.323, 7.777], [4.572, 2.184, 8.062], [4.381, 6.646, 12.756], [8.938, 7.068, 8.719], [7.246, 3.088, 6.368], [4.482, 1.883, 6.472], [7.182, 4.684, 6.651], [7.881, 3.216, 12.003], [1.984, 9.724, 10.523], [0.291, 10.341, 8.132], [3.583, 8.041, 6.015], [9.866, 8.601, 6.426], [5.073, 6.066, 6.579], [10.054, 2.414, 6.069], [10.125, 4.637, 11.687], [1.528, 6.522, 12.142], [4.646, 1.827, 9.652], [3.58, 2.61, 10.646], [5.875, 2.416, 5.788], [7.478, 7.368, 6.617], [3.532, 6.531, 6.619], [8.811, 2.454, 8.699], [4.445, 8.195, 12.286], [6.568, 6.095, 7.154], [8.846, 3.762, 9.588], [4.219, 8.35, 10.678], [3.805, 4.051, 11.406], [2.935, 6.519, 8.14], [3.405, 5.08, 10.227], [10.207, 0.818, 5.731], [3.209, 9.513, 6.603], [3.003, 4.43, 12.786], [8.78, 8.463, 11.526], [0.685, 8.71, 13.277], [6.856, 9.852, 15.126], [9.02, 1.161, 9.607], [2.65, 5.409, 5.806], [6.499, 6.269, 8.775], [6.122, 2.18, 10.257], [4.184, 0.282, 6.227], [2.167, 3.931, 6.347], [0.93, 5.783, 9.712], [8.343, 9.506, 8.244], [10.048, 2.59, 7.679], [7.677, 6.742, 9.76], [5.37, 4.072, 11.847], [9.527, 10.202, 9.141], [7.772, 5.593, 10.885], [0.786, 3.398, 5.643], [3.513, 5.699, 13.761], [1.064, 7.155, 13.584], [9.657, 9.557, 10.667], [4.393, 0.271, 9.89], [0.341, 6.018, 11.189], [2.064, 4.099, 7.981], [3.406, 9.5, 9.797], [3.262, 9.165, 12.938], [1.741, 9.798, 6.007], [8.666, 4.277, 11.089], [8.673, 8.107, 7.45], [3.147, 9.31, 8.205], [9.736, 7.168, 11.413], [5.794, 8.756, 12.965], [6.971, 8.592, 14.085], [3.262, 2.797, 5.942], [2.335, 5.307, 9.052], [7.452, 8.092, 10.647], [5.98, 1.688, 12.89], [6.339, 2.766, 11.763], [8.323, 8.818, 13.068], [0.245, 10.005, 6.542], [3.993, 2.76, 23.466], [5.123, 0.828, 17.642], [10.356, 3.683, 15.578], [1.551, 2.759, 23.527], [9.201, 1.186, 19.377], [2.7, 4.509, 23.101], [9.201, 8.008, 21.512], [1.946, 7.999, 16.975], [0.112, 6.258, 22.002], [9.241, 9.764, 23.462], [5.486, 7.818, 17.711], [10.483, 2.724, 19.838], [0.033, 6.266, 19.824], [2.621, 6.829, 18.739], [0.306, 8.264, 17.859], [9.241, 2.763, 23.465], [6.799, 2.761, 23.52], [2.699, 1.008, 23.1], [6.48, 1.011, 21.701], [7.991, 8.532, 17.823], [7.946, 4.51, 23.094], [1.154, 2.782, 17.894], [1.551, 9.757, 23.525], [0.114, 2.76, 21.996], [9.203, 1.017, 21.509], [6.236, 1.248, 14.766], [3.235, 0.565, 17.049], [2.226, 4.23, 18.933], [5.489, 9.518, 19.8], [7.534, 0.772, 18.272], [2.7, 8.007, 23.102], [8.968, 6.159, 16.5], [8.905, 4.482, 19.331], [5.362, 6.261, 21.992], [6.476, 4.511, 21.703], [7.947, 8.01, 23.094], [7.827, 2.801, 19.693], [6.287, 9.699, 18.024], [3.953, 1.011, 21.515], [2.466, 6.845, 14.418], [6.8, 6.261, 23.518], [3.993, 9.763, 23.472], [9.395, 7.94, 19.239], [3.951, 8.015, 21.515], [4.197, 7.942, 19.361], [7.95, 1.011, 23.092], [1.228, 1.01, 21.711], [0.115, 9.758, 21.996], [7.972, 6.236, 19.03], [4.109, 4.54, 19.43], [2.154, 9.69, 15.749], [5.362, 2.76, 21.993], [5.155, 2.89, 19.795], [8.181, 1.754, 15.139], [1.927, 1.076, 18.404], [1.226, 4.511, 21.715], [1.553, 6.258, 23.533], [3.996, 6.261, 23.469], [9.889, 9.817, 19.828], [6.801, 9.761, 23.52], [10.437, 6.34, 14.32], [5.031, 4.372, 17.671], [9.198, 4.517, 21.51], [3.949, 4.515, 21.512], [9.241, 6.26, 23.474], [3.27, 9.206, 18.002], [1.228, 8.005, 21.713], [6.359, 2.568, 18.164], [5.362, 9.762, 21.997], [7.276, 6.772, 17.012], [10.398, 4.506, 18.018], [6.478, 8.012, 21.703], [5.095, 6.221, 19.9], [1.617, 9.748, 12.187], [6.932, 7.317, 15.054], [8.988, 2.78, 16.3], [0.805, 2.369, 14.15], [10.4, 5.463, 15.843], [1.209, 5.675, 18.543], [4.187, 4.998, 15.018], [9.914, 1.759, 17.466], [4.296, 3.733, 16.174], [1.356, 6.043, 16.737], [5.726, 2.706, 15.993], [1.744, 0.673, 13.229], [2.91, 10.32, 14.264], [9.616, 0.091, 14.424], [4.206, 0.62, 15.059], [7.89, 3.715, 17.378], [2.864, 2.697, 16.59]]}, "structure_after_r2SCAN": {"cell_angstrom": [10.5, 10.5, 29.0], "elements": "O O O O O Si Si O O O O O O O Si O O Si O O O Si Si Si Si O O Si O O O Si O Si O O O O O O O Si O O O Si O Si O O Si Si O O Si O Si O O Si Si O O O Si O Si O O Si O Si O O O O Hf Hf O Hf Hf O O O O O O O O Hf O O Hf Hf O Hf O Hf Hf O O O Hf O Hf Hf O Hf O Hf O O O O Hf O Hf Hf O Hf O Hf O Hf O O O O O O O O O O O O O O O Hf Hf Hf O O O Al O Al Ag Al Al O O Al O O O Al Ag O O O", "tags": "000100001100000111100001011101001111100100100110101111101101001110011110211212212211111222212122211111211222112122121222111211122212112221212112111111111111111111", "positions_angstrom": [[8.595, 2.858, 5.467], [7.49, 2.323, 7.777], [4.572, 2.184, 8.062], [4.543, 6.595, 12.55], [8.938, 7.068, 8.719], [7.246, 3.088, 6.368], [4.482, 1.883, 6.472], [7.182, 4.684, 6.651], [7.956, 3.217, 11.969], [2.065, 9.58, 10.478], [0.291, 10.341, 8.132], [3.583, 8.041, 6.015], [9.866, 8.601, 6.426], [5.073, 6.066, 6.579], [10.054, 2.414, 6.069], [10.189, 4.652, 11.67], [1.649, 6.575, 12.031], [4.685, 1.812, 9.639], [3.621, 2.578, 10.643], [5.875, 2.416, 5.788], [7.478, 7.368, 6.617], [3.532, 6.531, 6.619], [8.811, 2.454, 8.699], [4.644, 8.167, 12.185], [6.568, 6.095, 7.154], [8.874, 3.776, 9.569], [4.424, 8.342, 10.578], [3.866, 4.019, 11.38], [2.935, 6.519, 8.14], [3.425, 5.038, 10.205], [10.207, 0.818, 5.731], [3.209, 9.513, 6.603], [3.086, 4.447, 12.764], [8.835, 8.459, 11.512], [0.843, 8.716, 13.273], [7.005, 9.681, 15.226], [9.012, 1.159, 9.606], [2.65, 5.409, 5.806], [6.499, 6.269, 8.775], [6.173, 2.177, 10.201], [4.184, 0.282, 6.227], [2.167, 3.931, 6.347], [0.929, 5.785, 9.681], [8.343, 9.506, 8.244], [10.048, 2.59, 7.679], [7.685, 6.74, 9.757], [5.423, 3.979, 11.857], [9.527, 10.202, 9.141], [7.815, 5.6, 10.883], [0.786, 3.398, 5.643], [3.716, 5.726, 13.645], [1.256, 7.156, 13.511], [9.689, 9.555, 10.648], [4.437, 0.26, 9.881], [0.4, 6.035, 11.178], [2.064, 4.099, 7.981], [3.5, 9.456, 9.77], [3.451, 9.131, 12.805], [1.741, 9.798, 6.007], [8.727, 4.293, 11.074], [8.673, 8.107, 7.45], [3.147, 9.31, 8.205], [9.8, 7.178, 11.413], [5.929, 8.673, 13.028], [7.152, 8.46, 14.101], [3.262, 2.797, 5.942], [2.335, 5.307, 9.052], [7.488, 8.085, 10.661], [6.218, 1.538, 12.779], [6.436, 2.707, 11.718], [8.438, 8.817, 13.059], [0.245, 10.005, 6.542], [4.533, 2.731, 23.139], [5.656, 0.824, 17.227], [10.698, 3.652, 15.288], [2.091, 2.73, 23.199], [9.712, 1.114, 19.056], [3.241, 4.48, 22.774], [9.741, 7.98, 21.185], [2.452, 7.932, 16.663], [0.652, 6.229, 21.675], [9.782, 9.735, 23.135], [5.947, 7.734, 17.4], [10.972, 2.711, 19.514], [0.542, 6.217, 19.505], [3.149, 6.779, 18.446], [0.822, 8.225, 17.549], [9.781, 2.734, 23.137], [7.34, 2.732, 23.192], [3.24, 0.98, 22.772], [7.021, 0.982, 21.374], [8.414, 8.385, 17.622], [8.487, 4.481, 22.766], [1.648, 2.768, 17.613], [2.091, 9.728, 23.198], [0.654, 2.732, 21.669], [9.743, 0.988, 21.181], [6.547, 1.16, 14.66], [3.691, 0.522, 16.833], [2.714, 4.196, 18.672], [5.999, 9.504, 19.416], [8.034, 0.697, 17.981], [3.24, 7.978, 22.775], [9.414, 6.25, 16.428], [9.423, 4.41, 19.069], [5.902, 6.232, 21.665], [7.016, 4.482, 21.375], [8.487, 7.981, 22.767], [8.328, 2.734, 19.389], [6.811, 9.613, 17.563], [4.493, 0.982, 21.187], [2.72, 6.938, 14.281], [7.34, 6.232, 23.19], [4.534, 9.734, 23.144], [9.89, 7.89, 18.903], [4.492, 7.986, 21.188], [4.728, 7.94, 19.056], [8.49, 0.982, 22.764], [1.769, 0.981, 21.383], [0.656, 9.729, 21.668], [8.403, 6.102, 18.878], [4.608, 4.558, 19.111], [2.518, 9.731, 15.554], [5.903, 2.732, 21.666], [5.645, 2.884, 19.443], [8.537, 1.556, 14.992], [2.387, 1.067, 18.167], [1.767, 4.482, 21.388], [2.093, 6.229, 23.205], [4.536, 6.232, 23.141], [10.405, 9.759, 19.496], [7.341, 9.732, 23.193], [10.718, 6.246, 14.23], [5.596, 4.493, 17.364], [9.738, 4.488, 21.182], [4.489, 4.486, 21.185], [9.782, 6.231, 23.146], [3.776, 9.172, 17.691], [1.769, 7.976, 21.386], [6.87, 2.492, 17.892], [5.902, 9.733, 21.669], [7.614, 6.482, 16.921], [10.88, 4.49, 17.67], [7.018, 7.983, 21.376], [5.62, 6.207, 19.592], [1.782, 9.687, 12.137], [7.226, 7.122, 14.95], [9.409, 2.685, 16.02], [1.133, 2.388, 13.882], [10.77, 5.39, 15.786], [1.732, 5.646, 18.266], [4.491, 5.1, 14.867], [10.4, 1.717, 17.163], [4.757, 3.788, 15.938], [1.838, 5.979, 16.481], [6.17, 2.786, 15.657], [2.015, 0.668, 13.044], [3.215, 10.371, 14.064], [10.043, -0.049, 14.444], [4.519, 0.662, 14.821], [8.347, 3.698, 17.07], [3.364, 2.724, 16.374]]}, "run_times": ["melt and quench of 2 cells with the learned potential PET-MAD, 64 runs (162 atoms): 2,179 to 6,500 s each on 4 vCPUs (AMD EPYC, Intel Xeon).", "r²SCAN relaxation, 127 runs (162 atoms): 92 to 948 s each on 16 vCPUs (AMD EPYC, Intel Xeon).", "HSE06 single point, 4 runs (162 atoms): 328 to 1,134 s each on 16 vCPUs (AMD EPYC, Intel Xeon)."]}